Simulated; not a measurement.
{"formula": "Li3Sc3RhO8", "space_group": "R-3m", "property": "relaxed structure and formation energy", "method": {"name": "r²SCAN", "program": "dft", "known_error": "On oxides and halides in our tests, it missed measured formation enthalpies by 0.07 eV per atom and volumes by 1% on average. Its competing phases and elements may have used any of our builds. Put on one zero, their energies agreed within 0.13 meV per atom in nine of ten, but about one magnetic run in fifty ended in another state."}, "notes": ["A learned potential took the relaxation's first steps, and DFT finished it. No distortion of lower symmetry was looked for, except any that an order of spins or orbitals brings, so the crystal may be unstable against one.", "The hull is built from a list of measured and predicted phases of these elements, in the same method. Most of those were relaxed by a learned potential and then loosely by DFT, which in a few left the potential's cell as it was.", "In our tests the cohesive energies of 22 transition metals missed by 0.4 eV per atom on average, and a compound carries its elements' errors in proportion.", "A label such as O1 counts that element's sites, in the structure's order.", "The formation energy is relative to bcc Li, hcp Sc (ferromagnetic in r²SCAN, unlike the real metal; the moments lower that metal by about 40 meV per Sc atom), fcc Rh and O₂ molecules.", "Our list of phases has no other structure of this formula, so none was compared.", "Its gap is called direct or indirect in the zone of the magnetic cell, which is twice as large as the crystal's primitive cell and folds its bands.", "The calculation leaves out spin–orbit coupling, which is strong on Rh, and can change or remove the moments, and with them the order and any gap.", "r²SCAN can choose the wrong magnetic order, or give one to a crystal that really has none."], "caution": "Some of these results are doubtful; see the notes after them.", "values": {"formation_energy_eV_per_atom": -2.715, "energy_above_hull_meV_per_atom": 74, "cohesive_energy_eV_per_atom": 5.71, "band_gap_eV": 0.23, "gap_is_direct": false, "least_direct_gap_eV": 0.32, "density_g_per_cm3": 4.03, "volume_Å3_per_atom": 10.61, "magnetic_order": "antiferromagnetic", "kind_of_order_is_decided_in_this_method": false, "net_moment_μB_per_formula_unit": 0.0, "dimensions_of_bonding": 3, "is_polar": false, "nearest_neighbours_Å": {"Rh–O": 2.02, "Sc–O": 2.09, "Li–O": 2.18}, "neighbours": {"Li": "6 O (4 at 2.18 and 2 at 2.22 Å) [LiO₆ octahedron, angles 84 to 96°]", "Sc": "6 O (2 at 2.09 and 4 at 2.13 Å) [ScO₆ octahedron, angles 81 to 99°]", "Rh": "6 O at 2.02 Å [RhO₆ octahedron, angles 87 to 93°]", "O1": "3 Sc at 2.09 Å and 3 Li at 2.22 Å", "O2": "1 Rh at 2.02 Å, 2 Sc at 2.13 Å and 2 Li at 2.18 Å"}, "shortest_distances_of_other_pairs_Å": {"Li–Sc": 3.01, "Li–Rh": 3.01, "Li–Li": 3.08, "Sc–Sc": 3.08, "Sc–Rh": 3.08}, "lowest_mixture_of_other_formulas": [{"formula": "LiScO2", "space_group": "I4_1/amd", "share_of_atoms": 0.8, "formation_energy_eV_per_atom": -3.247, "structure_is_from": "the Materials Project"}, {"formula": "RhO2", "space_group": "P4_2/mnm", "share_of_atoms": 0.2, "formation_energy_eV_per_atom": -0.956, "structure_is_from": "the Materials Project"}], "energy_above_that_mixture_meV_per_atom": 74}, "structure": {"cell": {"a": 6.155, "c": 14.548}, "sites": [["Li", "9d", 0.5, 0, 0.5], ["Sc", "9e", 0.5, 0, 0], ["Rh", "3a", 0, 0, 0], ["O", "6c", 0, 0, 0.2582], ["O", "18h", 0.1588, 0.8412, 0.0755]], "relaxed_in": "r²SCAN", "before_relaxation": {"source": "a calculated one from the Alexandria database", "space_group": "R-3m", "cell": {"a": 6.201, "c": 14.815}, "sites": [["Li", "9d", 0.5, 0, 0.5], ["Sc", "9e", 0.5, 0, 0], ["Rh", "3a", 0, 0, 0], ["O", "6c", 0, 0, 0.2583], ["O", "18h", 0.1599, 0.8401, 0.0752]]}}, "notes_on_the_results": {"notes": ["Through its 6 O, Li shares edges with 4 Li, 4 Sc and 2 Rh, and corners with 6 Sc. Through its 6 O, Sc shares edges with 4 Li, 4 Sc and 2 Rh, and corners with 6 Li. Through its 6 O, Rh shares edges with 6 Li and 6 Sc.", "The magnetic order is undecided, since the lowest states are too close to rank with confidence.", "The gap depends on the order: in r²SCAN and on the same k-points, another state, with a net moment of 1.0 μB per formula unit, has no gap.", "Without a U, the gap in r²SCAN of a compound with moments on an open d shell can be several times too narrow."]}, "run_times": {"relaxation_and_ground_state": ["The learned potential PET-MAD, first guess at the structure, which DFT may not use (15 atoms): 10 s on 4 vCPUs (AMD EPYC).", "r²SCAN single point, 4 runs (15 atoms): from 9 s (5×5×5 k-mesh, light settings) to 17 s (128 k-points, spin-polarised, light settings) on 4 vCPUs (Intel Xeon), summing to 55 s.", "r²SCAN single point, 5 runs (spin-polarised): from 10 s (30 atoms, 64 k-points, light settings) to 48 s (30 atoms, 256 k-points) on 16 vCPUs (Intel Xeon), summing to 2.1 min.", "r²SCAN relaxation (15 atoms, 7×7×7 k-mesh, spin-polarised, 6 steps): 13 s on 16 vCPUs (Intel Xeon).", "r²SCAN single point with band energies, 3 runs (30 atoms, 256 k-points, spin-polarised): from 22 s (bands at 15 k-points) to 1.7 min (bands at 44 k-points) on 16 vCPUs, summing to 3.4 min.", "Together these used 95 vCPU-minutes."]}}